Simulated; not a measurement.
{"formula": "Ni3Pt", "space_group": "Pmmm", "property": "Bader charges", "method": {"name": "r²SCAN, with Bader's analysis of the density", "program": "our DFT code", "known_error": "In our tests on over 100 crystals, our DFT code's and VASP's mean charges of an element differed by 0.01 e in the median, and by about 0.3 e at most, in perchlorates, where our DFT code's match a calculation with all the electrons."}, "notes": ["Sites are numbered by element in the order of the structure's list, and are given only where an element's atoms differ by 0.05 e or more.", "A Bader charge is not an oxidation state: in a salt it's usually smaller, and in an alloy it also counts how the atoms share the space.", "Our own script averages the atoms' charges, and gives any maximum of the density on a bond between two like atoms of a non-metal or metalloid to those atoms.", "Electrons between the atoms, as in an electride, count as an atom's unless the density has a maximum there.", "The values leave out spin–orbit coupling.", "The remaining notes are on the crystal's structure and ground state.", "r²SCAN can give a metal moments that are too large, or that the real one lacks, and can choose the wrong order."], "structure": {"cell": {"a": 2.622, "b": 3.531, "c": 5.146}, "sites": [["Ni", "1a", 0, 0, 0], ["Ni", "2t", 0.5, 0.5, 0.2346], ["Pt", "1c", 0, 0, 0.5]], "relaxed_in": "r²SCAN", "starting_structure": "a calculated one from the Alexandria database"}, "values": {"mean_charges_e": {"Ni": 0.18, "Pt": -0.55}, "charges_of_unlike_sites_e": {"Ni1": 0.12, "Ni2": 0.22}, "mean_basin_volumes_Å3": {"Ni": 10.5, "Pt": 16.2}}, "ground_state": {"method": "r²SCAN", "program": "our DFT code", "energy_above_hull_meV_per_atom": 34, "magnetic_order": "ferromagnetic"}, "notes_on_the_results": {"notes": ["The remaining notes are on the crystal's structure and ground state.", "The crystal lies 34 meV per atom above another structure of this formula, one from the Materials Project in space group Pm-3m."]}, "run_times": {"this_property": ["Our DFT code, r²SCAN single point with Bader charges (4 atoms, 4,212 k-points, spin-polarised): 38 s on 16 vCPUs (AMD EPYC)."]}}